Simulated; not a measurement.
{"formula": "Nb4SbS8", "space_group": "P6_3/mmc", "property": "relaxed structure and formation energy", "method": {"name": "r²SCAN", "program": "dft", "known_error": "On compounds other than oxides and halides in our tests, it missed measured formation enthalpies by 0.06 eV per atom and volumes by 1.6% on average. Its competing phases and elements may have used any of our builds. Put on one zero, their energies agreed within 0.13 meV per atom in nine of ten, but about one magnetic run in fifty ended in another state."}, "notes": ["A learned potential took the relaxation's first steps, and DFT finished it. No distortion of lower symmetry was looked for, except any that an order of spins or orbitals brings, so the crystal may be unstable against one.", "The values with spin–orbit coupling rest on a further run, with no atom moved. All the others leave it out.", "The hull is built from a list of measured and predicted phases of these elements, in the same method. Most of those were relaxed by a learned potential and then loosely by DFT, which in a few left the potential's cell as it was.", "In our tests the cohesive energies of 22 transition metals missed by 0.4 eV per atom on average, and a compound carries its elements' errors in proportion.", "The states at the Fermi level are averaged over about 0.1 eV.", "A label such as Nb1 counts that element's sites, in the structure's order.", "The formation energy is relative to bcc Nb, rhombohedral Sb and orthorhombic S₈.", "Our list of phases has no other structure of this formula, so none was compared."], "structure": {"cell": {"a": 6.733, "c": 13.753}, "sites": [["Nb", "2b", 0, 0, 0.25], ["Nb", "6h", 0.494, 0.988, 0.25], ["Sb", "2a", 0, 0, 0], ["S", "4f", "1/3", "2/3", 0.1346], ["S", "12k", 0.1685, 0.337, 0.638]], "relaxed_in": "r²SCAN", "before_relaxation": {"source": "a guess, made by putting other elements into another crystal's structure, and relaxing or resizing it with learned potentials", "space_group": "P6_3/mmc", "cell": {"a": 6.713, "c": 13.693}, "sites": [["Nb", "2b", 0, 0, 0.25], ["Nb", "6h", 0.4918, 0.9836, 0.25], ["Sb", "2a", 0, 0, 0], ["S", "4f", "1/3", "2/3", 0.132], ["S", "12k", 0.169, 0.338, 0.6374]]}}, "values": {"formation_energy_eV_per_atom": -1.144, "energy_above_hull_meV_per_atom": 0, "cohesive_energy_eV_per_atom": 5.14, "band_gap_eV": 0.0, "states_at_fermi_level_per_eV_per_atom": 0.3, "unenhanced_sommerfeld_coefficient_mJ_per_K2_per_mol_of_atoms": 0.7, "density_g_per_cm3": 4.61, "volume_Å3_per_atom": 20.77, "magnetic_order": "none", "formation_energy_with_spin_orbit_eV_per_atom": -1.142, "band_gap_with_spin_orbit_eV": 0.0, "states_at_fermi_level_with_spin_orbit_per_eV_per_atom": 0.29, "dimensions_of_bonding": 3, "is_polar": false, "nearest_neighbours_Å": {"Nb–S": 2.46, "Sb–S": 2.73}, "neighbours": {"Nb1": "6 S at 2.50 Å and 6 Nb at 3.37 Å [NbS₆ trigonal prism]", "Nb2": "6 S (2 at 2.46 and 4 at 2.50 Å) and 6 Nb (2 at 3.25, 2 at 3.37 and 2 at 3.49 Å) [NbS₆ trigonal prism]", "Sb": "6 S at 2.73 Å [SbS₆ octahedron, angles 77 to 103°]", "S1": "3 Nb at 2.46 Å", "S2": "3 Nb at 2.50 Å and 1 Sb at 2.73 Å"}, "shortest_distances_of_other_pairs_Å": {"Nb–Sb": 3.44}, "lowest_mixture_of_other_formulas": [{"formula": "Nb3S5", "space_group": "P1", "share_of_atoms": 0.821, "formation_energy_eV_per_atom": -1.31, "structure_is_from": "the Materials Project"}, {"formula": "Sb2S3", "space_group": "Pnma", "share_of_atoms": 0.171, "formation_energy_eV_per_atom": -0.304, "structure_is_from": "the Materials Project"}, {"formula": "Sb", "share_of_atoms": 0.009}], "energy_above_that_mixture_meV_per_atom": -17}, "notes_on_the_results": {"notes": ["Through its 6 S, Nb1 shares faces with 2 Sb, and edges with 6 Nb. Through its 6 S, Nb2 shares edges with 6 Nb, and corners with 4 Sb. Through its 6 S, Sb shares faces with 2 Nb, and corners with 12 Nb.", "The relaxed crystal is itself among the listed phases, one built by analogy with a form of Nb₄VS₈.", "No lower state came from starting with parallel spins."]}, "run_times": {"relaxation_and_ground_state": ["The learned potential PET-MAD, first guess at the structure, which DFT may not use (26 atoms): 11 s on 4 vCPUs (AMD EPYC).", "r²SCAN single point, 2 runs (26 atoms): 22 s (81 k-points, light settings) and 36 s (32 k-points, spin-polarised) on 4 vCPUs (AMD EPYC).", "r²SCAN single point, 3 runs (26 atoms): from 11 s (81 k-points, spin-polarised, light settings) to 15 s (256 k-points) on 16 vCPUs (AMD EPYC), summing to 37 s.", "r²SCAN relaxation, 2 runs (26 atoms): 17 s (108 k-points, 6 steps) and 23 s (256 k-points, 5 steps) on 16 vCPUs (AMD EPYC).", "r²SCAN single point with band energies (26 atoms, 108 k-points, bands at 60 k-points): 20 s on 16 vCPUs (AMD EPYC).", "r²SCAN single point with density of states (26 atoms, 75 k-points, 600-point k-mesh for the density of states): 16 s on 16 vCPUs (AMD EPYC).", "r²SCAN+SOC single point with density of states (26 atoms, 75 k-points, 600-point k-mesh for the density of states): 50 s on 16 vCPUs (AMD EPYC).", "Together these used 48 vCPU-minutes."]}}